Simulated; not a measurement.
{"formula": "CoCl2", "space_group": "I-43m", "property": "relaxed structure and formation energy", "method": {"name": "r²SCAN+U+rVV10 (U = 2.3 eV on Co)", "program": "dft", "known_error": "On oxides and halides with a U in our tests, it missed measured formation enthalpies by 0.03 eV per atom and volumes by 2% on average. Its competing phases and elements may have used any of our builds. Put on one zero, their energies agreed within 0.13 meV per atom in nine of ten, but about one magnetic run in fifty ended in another state."}, "notes": ["A learned potential took the relaxation's first steps, and DFT finished it. No distortion of lower symmetry was looked for, except any that an order of spins or orbitals brings, so the crystal may be unstable against one.", "The hull is built from a list of measured and predicted phases of these elements, in the same method. Most of those were relaxed by a learned potential and then loosely by DFT, which in a few left the potential's cell as it was.", "The energies of the metals with a U, and of O₂, F₂ and Cl₂, each have a shift that is fitted to measured formation enthalpies.", "The formation energy is relative to Co's fitted energy and Cl₂'s fitted energy.", "Its gap is called direct or indirect in the zone of the magnetic cell, which is twice as large as the crystal's primitive cell and folds its bands.", "In our tests on five chlorides and bromides, the gap in r²SCAN with a U was up to 1.5 eV too narrow.", "r²SCAN+U+rVV10 can choose the wrong magnetic order, or give one to a crystal that really has none."], "caution": "Some of these results are doubtful; see the notes after them.", "values": {"formation_energy_eV_per_atom": -0.953, "energy_above_hull_meV_per_atom": 107, "band_gap_eV": 3.52, "gap_is_direct": false, "least_direct_gap_eV": 3.53, "density_g_per_cm3": 2.25, "volume_Å3_per_atom": 32.0, "magnetic_order": "antiferromagnetic", "kind_of_order_is_decided_in_this_method": true, "net_moment_μB_per_formula_unit": 0.0, "dimensions_of_bonding": 3, "is_polar": false, "nearest_neighbours_Å": {"Co–Cl": 2.28}, "neighbours": {"Co": "4 Cl at 2.28 Å [CoCl₄ tetrahedron]", "Cl": "2 Co at 2.28 Å (109° apart)"}, "shortest_distances_of_other_pairs_Å": {"Co–Co": 3.71}, "lowest_mixture_of_other_formulas": [{"formula": "CoCl3", "space_group": "C2/m", "share_of_atoms": 0.889, "formation_energy_eV_per_atom": -0.715, "structure_is_by_analogy": true}, {"formula": "Co", "share_of_atoms": 0.111}], "energy_above_that_mixture_meV_per_atom": -317}, "measured": ["Measured on CoCl2 (hexagonal, R-3m): density 3.36 g/cm³ (298 K).", "Measured on CoCl2 (CdCl2 type, R-3m): density 3.356 g/cm³.", "Measured on CoCl2 (hexagonal, R-3m): density 3.356 g/cm³ (298 K).", "Measured on CoCl2 (R-3m): formation enthalpy -1.11 eV/atom (298 K).", "Measured on CoCl2 (hexagonal, R-3m): formation enthalpy -325.5 kJ/mol (298 K).", "Measured on CoCl2 (R-3m): formation enthalpy -321.75 kJ/mol (298 K).", "Measured on CoCl2 (R-3m): optical gap 3.35 eV (single crystal, charge-transfer absorption edge).", "Measured on CoCl2 (R-3m): volume 21.09 Å³/atom (diffraction)."], "structure": {"cell": {"a": 10.483}, "sites": [["Co", "12d", 0.25, 0.5, 0], ["Cl", "24g", 0.1288, 0.1288, 0.3741]], "relaxed_in": "r²SCAN+U+rVV10 (U = 2.3 eV on Co)", "before_relaxation": {"source": "a calculated one from the Open Quantum Materials Database", "space_group": "I-43m", "cell": {"a": 10.514}, "sites": [["Co", "12d", 0.25, 0.5, 0], ["Cl", "24g", 0.1321, 0.1321, 0.3814]]}}, "notes_on_the_results": {"notes": ["Through its 4 Cl, Co shares corners with 4 Co (Co–Cl–Co 109°).", "The crystal lies 107 meV per atom above another structure of this formula, a measured one (COD 1011293) in space group R-3m. That structure has a formation energy of −1.060 eV per atom and 20.9 Å³ per atom, and is listed with 3 atoms in its primitive cell. On its own mesh of k-points, that structure's gap is 3.1 eV in r²SCAN+U+rVV10 (a full calculation may find another magnetic order, and a gap that differs by about 1 eV).", "The lowest calculated mixture of competing phases rests on the fitted energy of Co, with which that metal's compounds are usually off by 0.1 eV for each of its atoms, and seldom by over 0.3. Alloys and other metal-rich compounds of Co are left out in r²SCAN+U+rVV10, and one of them might lower the mixture.", "Occupations of the d shells' natural orbitals, out of 1 for each spin, with U = 2.3 eV on Co: Co, majority 1.00 × 4, 0.99 and minority 0.99 × 2, 0.11 × 3.", "The electrons with a U may settle in several states, and this is the lowest that a search found in this cell."]}, "run_times": {"relaxation_and_ground_state": ["The learned potential PET-OMat, first guess at the structure, which DFT may not use (18 atoms): 6 s on 4 vCPUs (AMD EPYC).", "r²SCAN+U+rVV10 single point, 8 runs (spin-polarised): from 20 s (36 atoms, 4 k-points, light settings) to 41 s (18 atoms, 3×3×3 k-mesh, light settings) on 4 vCPUs (Intel Xeon), summing to 4.0 min.", "r²SCAN+U+rVV10 single point, 9 runs (spin-polarised): from 13 s (18 atoms, 3×3×3 k-mesh, light settings) to 41 s (36 atoms, 16 k-points, light settings) on 16 vCPUs (Intel Xeon), summing to 3.2 min.", "r²SCAN+U+rVV10 search for the lowest filling of the orbitals, 2 runs (spin-polarised, light settings): 76 s (36 atoms, 4 k-points) and 4.6 min (18 atoms, 2×2×2 k-mesh) on 4 vCPUs (Intel Xeon).", "r²SCAN+U+rVV10 relaxation, 2 runs (spin-polarised): 20 s (18 atoms, 3×3×3 k-mesh, 5 steps) and 31 s (36 atoms, 32 k-points, 3 steps) on 16 vCPUs (Intel Xeon).", "r²SCAN+U+rVV10 single point (18 atoms, 3×3×3 k-mesh, light settings): 31 s on 4 vCPUs (Intel Xeon).", "r²SCAN+U+rVV10 single point with band energies, 3 runs (36 atoms, 32 k-points, spin-polarised): from 66 s (bands at 12 k-points) to 87 s (bands at 16 k-points) on 16 vCPUs (Intel Xeon), summing to 3.9 min.", "Together these used 2.8 vCPU-hours."]}}